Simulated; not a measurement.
{"series": "XPS lines: one dangling bond's passivants (at H93, a dangling bond on Si, backed by two N and one O) in a stack of SiO₂ on Si₃N₄, by the passivant", "what_changes": "the passivant. The atom with the hole differs too, as each member says", "about": "These values are gathered from the members' own records, and the series may have further members that aren't given here. A pair of members is compared in the methods that have both. The methods disagree on it if two put it in opposite orders, each by more than any stated margin, and it's otherwise too close to tell if one is within that margin. Signs are counted likewise. A percentage is null where the mean size is within the margin. Agreement between methods doesn't show that they're right.", "quantities": [{"quantity": "the change that the defect makes in an atom's O 1s binding energy, in eV, with the defect in charge −1", "methods_and_checks": ["XPS binding energies by ΔSCF in VASP 6.6.1, with plane waves to 420 eV and PAW potentials, in the screened hybrid HSE06, the meta-GGA r²SCAN and the GGA PBEsol, each self-consistent. A binding energy is the total energy with one core electron taken from one atom, less the ground state's, with the atoms held. The valence electrons relax about the hole. The hole is spherical and has no spin, and the other core electrons are frozen, so there are no multiplets, spin–orbit splittings, satellites or widths. The structures were relaxed beforehand in our DFT code's HSE06. The runs have the one k-point (¼, ¼, ¼). The electron leaves the cell, and the hole's periodic images are removed by this study's own solution of Komsa and Pasquarello's model, with the layers' calculated optical permittivities. That leaves a lone hole at its nearest interface, with the thick layer on each side going on for ever, and with any layer of under 8.5 Å between them as it is. No layer has free carriers. The defect has the lowest form that a search found near its site, from starts that were built by rule or proposed by learned potentials. It's named as it was built, and its bonds show what it became. Only a few of the added and near atoms have a hole. Most near ones were picked for a bond to an added atom or for the largest change of their potential in our DFT code, so they aren't typical. Each charge has the spin that a search for lower electronic states found in our DFT code, and keeps it with the hole. Of the charges that stayed at the defect, those given are up to three that HSE06 has lowest as the Fermi level crosses the gap of amorphous Si₃N₄, with the one at its top, and the neutral one of a bare O vacancy. None under −4 was tried, and those over +4 only for some impurities and added protons. The defect's own images are removed by that model too, with static permittivities, and its cell is lined up with the clean stack at the far atoms. Each binding energy is calculated as a difference from the same line in a gas, and put on an absolute scale by the measured O 1s at 539.9 eV in H₂O (as given in Huang, J. Chem. Theory Comput., 20, 7990, 2024). A shift uses no measured value. The valence edge of amorphous Si₃N₄ is its bulk's, at the layer's middle in the clean stack, in each functional's own bands, and a crystal's includes spin–orbit coupling. Its distance from this cell's last filled level is our DFT code's, with r²SCAN's for PBEsol. A measurement from the Fermi level is higher by that level's height over the edge. Against measurements, this study's HSE06 values (r²SCAN's at metals) were off on average by 0.32 eV (28.4%) in 55 shifts of atoms at interfaces or defects (with the right sign in 50 of the 51 of 0.3 eV or more), 0.33 eV (12.1%) in 16 shifts between layers (with the right sign in 16 of the 16 of 0.3 eV or more) and 0.42 eV (42% of a typical shift of 1 eV) in 38 lines counted from another element's or from a metal's Fermi level. Our marks are 25% with nine right signs in ten for each of the first two groups, and 0.5 eV for the third. By those, the first misses. Without GeO₂'s values, whose miss led us to change Ge's PAW file, the first group was 0.29 eV (26.6%) off, and the first misses. 49 more measured values have no calculated one. A measured peak's assignment to a bonding is itself often inferred, and some were measured on another shell, as Ga's and Ge's 3d. Of the shifts in the first two groups, O's 12 were 0.50 eV (32.1%) off. As a test of the frozen core, HSE06's shifts between gas molecules were set against all-electron ΔSCF in PySCF: O 1s was, on average over 15 shifts, 0.02 eV (1%) off. Each value is one atom's, in one small model, and atoms of one bonding differ by a few tenths of an eV in a glass. The core is frozen but for the hole."], "members": [{"member": "a dangling bond on Si, backed by two N and one O, with As in place of the Si (built at H93 and Si92), 0.1 Å into the amorphous Si₃N₄ from interface 2: O260, bonded to the added As, with bonds to one As and one Si", "HSE06": -1.57, "r²SCAN": -1.57, "PBEsol": -1.49}, {"member": "a dangling bond on Si, backed by two N and one O, with O (built at H93), 0.1 Å into the amorphous Si₃N₄ from interface 2: O241, 4.4 Å from the defect's centre, with bonds to two Si", "HSE06": -0.58, "r²SCAN": -0.57, "PBEsol": -0.55}], "agreement": {"margin": 0.1, "all methods": {"on_each_member's_sign": {"agree": 2, "disagree": 0}, "on_each_pair's_order": {"agree": 1, "disagree": 0}}, "r²SCAN against HSE06": {"on_each_member's_sign": {"agree": 2, "disagree": 0}, "on_each_pair's_order": {"agree": 1, "disagree": 0}, "mean_difference": 0.005, "mean_absolute_difference_as_percent_of_the_mean_size": 0.5, "mean_absolute_difference_in_changes_between_members_as_percent_of_their_mean_size": 1.0}, "PBEsol against HSE06": {"on_each_member's_sign": {"agree": 2, "disagree": 0}, "on_each_pair's_order": {"agree": 1, "disagree": 0}, "mean_difference": 0.055, "mean_absolute_difference_as_percent_of_the_mean_size": 5.1, "mean_absolute_difference_in_changes_between_members_as_percent_of_their_mean_size": 5.1}}}, {"quantity": "the change that the defect makes in an atom's O 1s binding energy, in eV, with the defect in charge 0", "methods_and_checks": ["XPS binding energies by ΔSCF in VASP 6.6.1, with plane waves to 420 eV and PAW potentials, in the screened hybrid HSE06, the meta-GGA r²SCAN and the GGA PBEsol, each self-consistent. A binding energy is the total energy with one core electron taken from one atom, less the ground state's, with the atoms held. The valence electrons relax about the hole. The hole is spherical and has no spin, and the other core electrons are frozen, so there are no multiplets, spin–orbit splittings, satellites or widths. The structures were relaxed beforehand in our DFT code's HSE06. The runs have the one k-point (¼, ¼, ¼). The electron leaves the cell, and the hole's periodic images are removed by this study's own solution of Komsa and Pasquarello's model, with the layers' calculated optical permittivities. That leaves a lone hole at its nearest interface, with the thick layer on each side going on for ever, and with any layer of under 8.5 Å between them as it is. No layer has free carriers. The defect has the lowest form that a search found near its site, from starts that were built by rule or proposed by learned potentials. It's named as it was built, and its bonds show what it became. Only a few of the added and near atoms have a hole. Most near ones were picked for a bond to an added atom or for the largest change of their potential in our DFT code, so they aren't typical. Each charge has the spin that a search for lower electronic states found in our DFT code, and keeps it with the hole. Of the charges that stayed at the defect, those given are up to three that HSE06 has lowest as the Fermi level crosses the gap of amorphous Si₃N₄, with the one at its top, and the neutral one of a bare O vacancy. None under −4 was tried, and those over +4 only for some impurities and added protons. The defect's own images are removed by that model too, with static permittivities, and its cell is lined up with the clean stack at the far atoms. Each binding energy is calculated as a difference from the same line in a gas, and put on an absolute scale by the measured O 1s at 539.9 eV in H₂O (as given in Huang, J. Chem. Theory Comput., 20, 7990, 2024). A shift uses no measured value. The valence edge of amorphous Si₃N₄ is its bulk's, at the layer's middle in the clean stack, in each functional's own bands, and a crystal's includes spin–orbit coupling. Its distance from this cell's last filled level is our DFT code's, with r²SCAN's for PBEsol. A measurement from the Fermi level is higher by that level's height over the edge. Against measurements, this study's HSE06 values (r²SCAN's at metals) were off on average by 0.32 eV (28.4%) in 55 shifts of atoms at interfaces or defects (with the right sign in 50 of the 51 of 0.3 eV or more), 0.33 eV (12.1%) in 16 shifts between layers (with the right sign in 16 of the 16 of 0.3 eV or more) and 0.42 eV (42% of a typical shift of 1 eV) in 38 lines counted from another element's or from a metal's Fermi level. Our marks are 25% with nine right signs in ten for each of the first two groups, and 0.5 eV for the third. By those, the first misses. Without GeO₂'s values, whose miss led us to change Ge's PAW file, the first group was 0.29 eV (26.6%) off, and the first misses. 49 more measured values have no calculated one. A measured peak's assignment to a bonding is itself often inferred, and some were measured on another shell, as Ga's and Ge's 3d. Of the shifts in the first two groups, O's 12 were 0.50 eV (32.1%) off. As a test of the frozen core, HSE06's shifts between gas molecules were set against all-electron ΔSCF in PySCF: O 1s was, on average over 15 shifts, 0.02 eV (1%) off. Each value is one atom's, in one small model, and atoms of one bonding differ by a few tenths of an eV in a glass. The core is frozen but for the hole."], "members": [{"member": "a dangling bond on Si, backed by two N and one O, with As in place of the Si (built at H93 and Si92), 0.4 Å into the amorphous Si₃N₄ from interface 2: O260, bonded to the added As, with bonds to one As and one Si", "HSE06": -0.59, "r²SCAN": -0.61, "PBEsol": -0.58}, {"member": "a dangling bond on Si, backed by two N and one O, with Br (built at H93), 0.2 Å into the amorphous SiO₂ from interface 2: O260, 2.4 Å from the defect's centre, with bonds to two Si", "HSE06": 0.29, "r²SCAN": 0.29, "PBEsol": 0.27}, {"member": "a dangling bond on Si, backed by two N and one O, with Cl (built at H93), 0.1 Å into the amorphous SiO₂ from interface 2: O260, 2.3 Å from the defect's centre, with bonds to two Si", "HSE06": 0.3, "r²SCAN": 0.29, "PBEsol": 0.27}, {"member": "a dangling bond on Si, backed by two N and one O, with O (built at H93), at interface 2: O241, 4.3 Å from the defect's centre, with bonds to two Si"}]}, {"quantity": "the change that the defect makes in an atom's Si 2p binding energy, in eV, with the defect in charge 0", "methods_and_checks": ["XPS binding energies by ΔSCF in VASP 6.6.1, with plane waves to 420 eV and PAW potentials, in the screened hybrid HSE06, the meta-GGA r²SCAN and the GGA PBEsol, each self-consistent. A binding energy is the total energy with one core electron taken from one atom, less the ground state's, with the atoms held. The valence electrons relax about the hole. The hole is spherical and has no spin, and the other core electrons are frozen, so there are no multiplets, spin–orbit splittings, satellites or widths. The structures were relaxed beforehand in our DFT code's HSE06. The runs have the one k-point (¼, ¼, ¼). The electron leaves the cell, and the hole's periodic images are removed by this study's own solution of Komsa and Pasquarello's model, with the layers' calculated optical permittivities. That leaves a lone hole at its nearest interface, with the thick layer on each side going on for ever, and with any layer of under 8.5 Å between them as it is. No layer has free carriers. The defect has the lowest form that a search found near its site, from starts that were built by rule or proposed by learned potentials. It's named as it was built, and its bonds show what it became. Only a few of the added and near atoms have a hole. Most near ones were picked for a bond to an added atom or for the largest change of their potential in our DFT code, so they aren't typical. Each charge has the spin that a search for lower electronic states found in our DFT code, and keeps it with the hole. Of the charges that stayed at the defect, those given are up to three that HSE06 has lowest as the Fermi level crosses the gap of amorphous Si₃N₄, with the one at its top, and the neutral one of a bare O vacancy. None under −4 was tried, and those over +4 only for some impurities and added protons. The defect's own images are removed by that model too, with static permittivities, and its cell is lined up with the clean stack at the far atoms. Each binding energy is calculated as a difference from the same line in a gas, and put on an absolute scale by the measured Si 2p at 107.3 eV in SiH₄ (as given in Ozaki, arXiv:1607.05544, 2016). A shift uses no measured value. The valence edge of amorphous Si₃N₄ is its bulk's, at the layer's middle in the clean stack, in each functional's own bands, and a crystal's includes spin–orbit coupling. Its distance from this cell's last filled level is our DFT code's, with r²SCAN's for PBEsol. A measurement from the Fermi level is higher by that level's height over the edge. Against measurements, this study's HSE06 values (r²SCAN's at metals) were off on average by 0.32 eV (28.4%) in 55 shifts of atoms at interfaces or defects (with the right sign in 50 of the 51 of 0.3 eV or more), 0.33 eV (12.1%) in 16 shifts between layers (with the right sign in 16 of the 16 of 0.3 eV or more) and 0.42 eV (42% of a typical shift of 1 eV) in 38 lines counted from another element's or from a metal's Fermi level. Our marks are 25% with nine right signs in ten for each of the first two groups, and 0.5 eV for the third. By those, the first misses. Without GeO₂'s values, whose miss led us to change Ge's PAW file, the first group was 0.29 eV (26.6%) off, and the first misses. 49 more measured values have no calculated one. A measured peak's assignment to a bonding is itself often inferred, and some were measured on another shell, as Ga's and Ge's 3d. Of the shifts in the first two groups, Si's 36 were 0.20 eV (10.8%) off. As a test of the frozen core, HSE06's shifts between gas molecules were set against all-electron ΔSCF in PySCF: Si 2p was, on average over 5 shifts, 0.26 eV (12%) too large. Each value is one atom's, in one small model, and atoms of one bonding differ by a few tenths of an eV in a glass. The core is frozen but for the hole."], "members": [{"member": "a dangling bond on Si, backed by two N and one O, with Br (built at H93), 0.2 Å into the amorphous SiO₂ from interface 2: Si92, bonded to the added Br, with bonds to two N, one Br and one O", "HSE06": 0.61, "r²SCAN": 0.59, "PBEsol": 0.55}, {"member": "a dangling bond on Si, backed by two N and one O, with Cl (built at H93), 0.1 Å into the amorphous SiO₂ from interface 2: Si92, bonded to the added Cl, with bonds to two N, one Cl and one O", "HSE06": 0.69, "r²SCAN": 0.67, "PBEsol": 0.62}], "agreement": {"margin": 0.1, "all methods": {"on_each_member's_sign": {"agree": 2, "disagree": 0}, "on_each_pair's_order": {"agree": 0, "disagree": 0, "too_close_to_tell": 1}}, "r²SCAN against HSE06": {"on_each_member's_sign": {"agree": 2, "disagree": 0}, "on_each_pair's_order": {"agree": 0, "disagree": 0, "too_close_to_tell": 1}, "mean_difference": -0.02, "mean_absolute_difference_as_percent_of_the_mean_size": 3.1, "mean_absolute_difference_in_changes_between_members_as_percent_of_their_mean_size": null}, "PBEsol against HSE06": {"on_each_member's_sign": {"agree": 2, "disagree": 0}, "on_each_pair's_order": {"agree": 0, "disagree": 0, "too_close_to_tell": 1}, "mean_difference": -0.065, "mean_absolute_difference_as_percent_of_the_mean_size": 10.0, "mean_absolute_difference_in_changes_between_members_as_percent_of_their_mean_size": null}}}]}